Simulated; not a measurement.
{"material": "amorphous AlScO₃ on GaAs", "family": "amorphous insulators on silicon, germanium and other cubic channels", "design": {"channel": "GaAs", "host": "Al", "guest": "Sc", "share": 0.5, "nitrogen": 0}, "what": "one cell of amorphous AlScO₃", "formula": "Al23Sc23O69", "method": "Quenched from the melt with the learned potential PET-MAD, which also gave the vibrations, and relaxed with its cell in r²SCAN (our DFT code). The gap with vibrations is from one snapshot, so its difference from the gap at rest is noisy. A gap is at Γ. It passes over one filled level for every 20 anions, and up to as many empty ones that are spread over fewer than ten atoms. Our DFT code is version 0.2.0, and VASP is version 6.6.1, in our patched build r10. PET-MAD gives forces in two ways, as the gradient of its energy and by a quicker direct prediction, which needn't agree with it. This cell was quenched with the gradient, and the glasses in the method's own check against measurements with the direct forces. The optical permittivity is from r²SCAN in VASP.", "check_against_measurements": {"summary": "This method failed its check, against internal photoemission from one group on 12 channels and photoemission from seven groups on silicon. Between channels, a change in the insulator's conduction edge over the channel's valence edge was 0.68 eV off (root mean square), where 0.5 was allowed and predicting no change gives 0.70. A change of insulator was 0.69 eV off for electrons, against 0.64, and 0.87 for holes, against 0.92. Without silica, both were about twice as far off as predicting no change. Against internal photoemission, the conduction edges of insulators other than silica lay 0.5 eV too low on silicon, on average, and 0.5 eV too high on germanium. Barriers for holes were 0.7 eV too high on average, and Al₂O₃'s and HfO₂'s on silicon 0.9 to 2.3 eV too high. Nine of the alloy channels weren't compared, SiGe among them. The channel's gap, which the barrier for electrons subtracts, is unchecked, as are the density, the permittivity and the bonds.", "properties": {}}, "caveats": ["By our own rule, a cell is partly crystallised if its cations' strongest Bragg peak is over half a perfect crystal's. Glassy ones have 0.15 to 0.4 of it, and some lie between.", "The hybrid's gaps of these glasses can miss those of real films by about 2 eV either way. Silica's is 9.9 eV against a measured 8.9 (Afanas'ev and Stesmans, 2000)."], "quench_ps": 13.8, "partly_crystallised": false, "density_g_cm3": 3.223, "optical_permittivity_zz": 3.38, "gap_ev": {"r2scan": 4.494, "hse06": 5.621, "dielectric_dependent_pbe0": 6.81, "dielectric_dependent_pbe0_with_vibrations": 6.609}, "cations": {"Al": {"anions_around": 4.261, "median_bond_angstrom": 1.772}, "Sc": {"anions_around": 5.609, "median_bond_angstrom": 2.095}}, "largest_force_left_ev_angstrom": 0.046, "structure_from_learned_potential": {"lattice_angstrom": [[11.246, 0.0, 0.0], [0.0, 11.246, 0.0], [0.0, 0.0, 11.246]], "sites_fractional": [["O", 0.7456, 0.3232, 0.4489], ["O", 0.1164, 0.3548, 0.93], ["O", 0.2482, 0.9226, 0.4821], ["O", 0.3785, 0.2348, 0.5737], ["Al", 0.5905, 0.0403, 0.4529], ["Al", 0.972, 0.7552, 0.7345], ["Al", 0.6297, 0.5163, 0.0454], ["Al", 0.3738, 0.0053, 0.2793], ["O", 0.9806, 0.7089, 0.5848], ["Sc", 0.9811, 0.6704, 0.0035], ["O", 0.8874, 0.2777, 0.9761], ["Sc", 0.6875, 0.0565, 0.1767], ["Sc", 0.6716, 0.1561, 0.725], ["O", 0.4894, 0.0488, 0.1842], ["Al", 0.0058, 0.2721, 0.8662], ["Sc", 0.3775, 0.0385, 0.8752], ["Al", 0.6952, 0.4438, 0.5344], ["O", 0.3472, 0.7437, 0.7671], ["O", 0.95, 0.5676, 0.393], ["Al", 0.0865, 0.1687, 0.6416], ["O", 0.5879, 0.144, 0.5682], ["Al", 0.8544, 0.6387, 0.5163], ["O", 0.3917, 0.2957, 0.1683], ["Al", 0.5173, 0.2775, 0.5254], ["O", 0.4705, 0.7124, 0.5313], ["O", 0.337, 0.4899, 0.6514], ["Al", 0.3838, 0.3833, 0.2965], ["Sc", 0.6765, 0.3146, 0.2794], ["O", 0.0944, 0.4803, 0.5969], ["O", 0.92, 0.3745, 0.7792], ["O", 0.9872, 0.8731, 0.9987], ["O", 0.9006, 0.895, 0.7518], ["O", 0.8431, 0.348, 0.2221], ["Al", 0.3248, 0.0829, 0.543], ["O", 0.899, 0.9537, 0.4721], ["O", 0.7825, 0.7246, 0.4055], ["O", 0.8962, 0.6692, 0.8384], ["O", 0.0015, 0.519, 0.1078], ["O", 0.6326, 0.2231, 0.1306], ["Sc", 0.1483, 0.2222, 0.3078], ["Sc", 0.0827, 0.9957, 0.4173], ["Sc", 0.5078, 0.4189, 0.7969], ["O", 0.1493, 0.7334, 0.0869], ["Sc", 0.2482, 0.3571, 0.5596], ["O", 0.253, 0.4553, 0.0988], ["O", 0.5161, 0.4255, 0.9967], ["O", 0.8505, 0.7036, 0.1375], ["O", 0.2471, 0.7024, 0.5655], ["Sc", 0.8507, 0.178, 0.4618], ["O", 0.9968, 0.1452, 0.3591], ["Sc", 0.1826, 0.9023, 0.1391], ["Al", 0.4818, 0.1841, 0.1074], ["Sc", 0.0491, 0.9653, 0.864], ["O", 0.6448, 0.8966, 0.4788], ["O", 0.8135, 0.1037, 0.6315], ["O", 0.6669, 0.5015, 0.2038], ["O", 0.8649, 0.0925, 0.1369], ["O", 0.7443, 0.5048, 0.9387], ["Sc", 0.2375, 0.8619, 0.6551], ["Al", 0.3852, 0.6414, 0.6468], ["O", 0.7628, 0.9074, 0.2567], ["Sc", 0.225, 0.7407, 0.9131], ["O", 0.4594, 0.8981, 0.9406], ["Al", 0.9123, 0.2414, 0.1302], ["O", 0.5793, 0.3844, 0.6201], ["O", 0.6317, 0.5521, 0.4425], ["O", 0.69, 0.9225, 0.0508], ["O", 0.1129, 0.8178, 0.7765], ["Sc", 0.7207, 0.6546, 0.7863], ["O", 0.8336, 0.4931, 0.5909], ["O", 0.3559, 0.6698, 0.0091], ["O", 0.5708, 0.73, 0.3065], ["Sc", 0.1068, 0.6156, 0.4777], ["Al", 0.7954, 0.3705, 0.8831], ["O", 0.5365, 0.5898, 0.775], ["O", 0.4199, 0.5329, 0.2667], ["Al", 0.1066, 0.408, 0.0745], ["O", 0.3431, 0.4012, 0.8657], ["O", 0.0289, 0.134, 0.8031], ["O", 0.2164, 0.9558, 0.9536], ["O", 0.4343, 0.0401, 0.4232], ["Al", 0.5641, 0.5748, 0.3033], ["Al", 0.7835, 0.8777, 0.4051], ["Sc", 0.3326, 0.7664, 0.4099], ["Al", 0.959, 0.4041, 0.6282], ["Al", 0.9078, 0.982, 0.6277], ["Al", 0.3694, 0.3652, 0.0172], ["O", 0.7253, 0.6897, 0.6126], ["O", 0.328, 0.8575, 0.2452], ["O", 0.5964, 0.668, 0.0417], ["Sc", 0.8772, 0.5369, 0.2343], ["Al", 0.6139, 0.9275, 0.9146], ["O", 0.0463, 0.9109, 0.2546], ["O", 0.5863, 0.0569, 0.8351], ["Sc", 0.6797, 0.769, 0.1595], ["O", 0.5105, 0.3292, 0.3764], ["O", 0.3258, 0.0182, 0.6929], ["O", 0.4027, 0.1911, 0.9725], ["O", 0.1853, 0.1553, 0.5009], ["O", 0.2157, 0.6552, 0.3374], ["Al", 0.6248, 0.7231, 0.4834], ["Sc", 0.1944, 0.4563, 0.7955], ["O", 0.0634, 0.0101, 0.6154], ["O", 0.1647, 0.292, 0.7043], ["O", 0.0664, 0.2779, 0.1554], ["Sc", 0.9079, 0.916, 0.1476], ["O", 0.1264, 0.6004, 0.8825], ["O", 0.2326, 0.0727, 0.2592], ["Sc", 0.2802, 0.6229, 0.1623], ["Sc", 0.4853, 0.7193, 0.9011], ["O", 0.6709, 0.3061, 0.8179], ["O", 0.6456, 0.798, 0.8373], ["O", 0.9739, 0.2612, 0.5682], ["O", 0.6913, 0.1152, 0.3532], ["O", 0.2491, 0.3624, 0.3731]]}, "structure_after_r2scan": {"lattice_angstrom": [[11.287, 0.081, 0.025], [0.081, 11.472, 0.019], [0.025, 0.019, 10.977]], "sites_fractional": [["O", 0.7375, 0.32, 0.4532], ["O", 0.113, 0.3602, 0.9306], ["O", 0.2374, 0.9035, 0.4722], ["O", 0.3854, 0.2461, 0.5853], ["Al", 0.5904, 0.041, 0.4579], ["Al", 0.9698, 0.76, 0.735], ["Al", 0.626, 0.5156, 0.0409], ["Al", 0.373, 0.0019, 0.286], ["O", 0.978, 0.7075, 0.5851], ["Sc", 0.9821, 0.6726, 0.0074], ["O", 0.8888, 0.2801, 0.9779], ["Sc", 0.6858, 0.0559, 0.1763], ["Sc", 0.6755, 0.1533, 0.7298], ["O", 0.489, 0.0489, 0.1907], ["Al", 0.0084, 0.2745, 0.8648], ["Sc", 0.3784, 0.0349, 0.8779], ["Al", 0.6969, 0.4457, 0.5347], ["O", 0.3488, 0.75, 0.7666], ["O", 0.9498, 0.5681, 0.3928], ["Al", 0.0873, 0.1718, 0.6394], ["O", 0.586, 0.1461, 0.573], ["Al", 0.8535, 0.6382, 0.516], ["O", 0.391, 0.2951, 0.1691], ["Al", 0.5241, 0.2823, 0.5285], ["O", 0.472, 0.7105, 0.5295], ["O", 0.3381, 0.4921, 0.6541], ["Al", 0.3826, 0.3859, 0.2965], ["Sc", 0.6728, 0.3144, 0.2766], ["O", 0.0959, 0.4809, 0.5989], ["O", 0.9186, 0.3726, 0.7764], ["O", 0.9862, 0.8732, 0.9952], ["O", 0.9015, 0.8993, 0.7504], ["O", 0.8426, 0.3438, 0.2291], ["Al", 0.3362, 0.1016, 0.5559], ["O", 0.9025, 0.9488, 0.4693], ["O", 0.7826, 0.7274, 0.4049], ["O", 0.8942, 0.6757, 0.8412], ["O", 0.0038, 0.5196, 0.1115], ["O", 0.6285, 0.2196, 0.1295], ["Sc", 0.1533, 0.219, 0.3123], ["Sc", 0.0862, 0.9921, 0.4137], ["Sc", 0.5007, 0.4231, 0.7941], ["O", 0.1487, 0.734, 0.0864], ["Sc", 0.25, 0.362, 0.5628], ["O", 0.2517, 0.4522, 0.1004], ["O", 0.5119, 0.4275, 0.9942], ["O", 0.8465, 0.6933, 0.1366], ["O", 0.2496, 0.6963, 0.5678], ["Sc", 0.8529, 0.1816, 0.4565], ["O", 0.0017, 0.1431, 0.358], ["Sc", 0.1878, 0.8994, 0.1385], ["Al", 0.4784, 0.1809, 0.11], ["Sc", 0.051, 0.9668, 0.8604], ["O", 0.6444, 0.8981, 0.48], ["O", 0.8162, 0.1066, 0.6265], ["O", 0.6636, 0.4943, 0.2002], ["O", 0.8638, 0.0967, 0.1388], ["O", 0.7391, 0.5018, 0.9297], ["Sc", 0.2418, 0.8603, 0.6498], ["Al", 0.3918, 0.6403, 0.6515], ["O", 0.7648, 0.9067, 0.2547], ["Sc", 0.2226, 0.7407, 0.9098], ["O", 0.4617, 0.8976, 0.9471], ["Al", 0.9143, 0.2414, 0.1345], ["O", 0.5793, 0.3919, 0.6212], ["O", 0.6372, 0.5524, 0.4388], ["O", 0.694, 0.9233, 0.0477], ["O", 0.1126, 0.8192, 0.7707], ["Sc", 0.7202, 0.6527, 0.7905], ["O", 0.8351, 0.4929, 0.5884], ["O", 0.3539, 0.6677, 0.0074], ["O", 0.5735, 0.7258, 0.3034], ["Sc", 0.1067, 0.618, 0.48], ["Al", 0.7939, 0.3674, 0.8808], ["O", 0.5264, 0.5938, 0.7707], ["O", 0.4191, 0.5327, 0.2675], ["Al", 0.1055, 0.4073, 0.0793], ["O", 0.3388, 0.3967, 0.8642], ["O", 0.0302, 0.1362, 0.8057], ["O", 0.2171, 0.9515, 0.9518], ["O", 0.4314, 0.0408, 0.4334], ["Al", 0.5637, 0.5738, 0.3], ["Al", 0.7839, 0.8773, 0.4071], ["Sc", 0.3315, 0.7583, 0.4069], ["Al", 0.9609, 0.4047, 0.624], ["Al", 0.9101, 0.9861, 0.6246], ["Al", 0.3682, 0.3637, 0.0174], ["O", 0.7236, 0.6853, 0.6135], ["O", 0.3332, 0.8578, 0.2448], ["O", 0.5979, 0.6655, 0.0398], ["Sc", 0.8741, 0.534, 0.2349], ["Al", 0.6137, 0.9248, 0.9118], ["O", 0.0487, 0.9129, 0.2503], ["O", 0.5843, 0.0525, 0.8335], ["Sc", 0.6832, 0.7693, 0.1565], ["O", 0.5089, 0.3307, 0.3765], ["O", 0.3262, 0.0179, 0.6928], ["O", 0.4005, 0.1862, 0.9724], ["O", 0.195, 0.1568, 0.5042], ["O", 0.2124, 0.6536, 0.334], ["Al", 0.6255, 0.7219, 0.4799], ["Sc", 0.1903, 0.46, 0.7963], ["O", 0.063, 0.0175, 0.6138], ["O", 0.1603, 0.2937, 0.7056], ["O", 0.0669, 0.2787, 0.1589], ["Sc", 0.9089, 0.9258, 0.1452], ["O", 0.1251, 0.6036, 0.8806], ["O", 0.2328, 0.0689, 0.2613], ["Sc", 0.2749, 0.617, 0.1597], ["Sc", 0.4834, 0.7235, 0.9019], ["O", 0.6711, 0.301, 0.819], ["O", 0.6431, 0.7966, 0.8346], ["O", 0.9769, 0.2651, 0.5612], ["O", 0.6911, 0.1132, 0.3556], ["O", 0.2489, 0.3628, 0.3747]]}, "run_times": ["r²SCAN and HSE06 on the channel's crystal in our DFT code (8 atoms): 46 s on 16 vCPUs (Intel Xeon).", "melt and quench of the insulator on the channel with PET-MAD, 10 runs (245 atoms): 588 to 1,411 s each on 16 vCPUs (AMD EPYC, Intel Xeon).", "r²SCAN relaxation of the stack in our DFT code, 10 runs (245 atoms): 208 to 776 s each on 16 vCPUs (AMD EPYC, Intel Xeon).", "melt, quench and vibrations of the glass with PET-MAD, on its energy's gradient, 6 runs (115 atoms): 4,262 to 4,514 s each on 4 vCPUs (AMD EPYC).", "r²SCAN relaxation of the glass in our DFT code, 6 runs (115 atoms): 136 to 219 s each on 16 vCPUs (AMD EPYC, Intel Xeon).", "levels of the glass in our DFT code, once with HSE06 and twice with dielectric-dependent PBE0, 6 runs (115 atoms): 196 to 731 s each on 16 vCPUs (AMD EPYC, Intel Xeon)."]}